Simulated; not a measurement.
{"formula": "FeBe12", "space_group": "I4/mmm", "property": "orbital make-up of the electronic states", "method": {"name": "r²SCAN, with Löwdin's projections of the states", "program": "our DFT code", "known_error": "In our tests on 61 crystals, our DFT code and VASP agreed within 0.05 eV on a centre and 1 point on a share nine times in ten, but another choice of orbitals often changes a share by 10 to 60% of itself, and typically moves a centre by 0.1 eV, or by 0.3 for an early metal's d and 0.7 for a metal's p."}, "notes": ["Our DFT code projects the states on free atoms' orbitals, made orthogonal by Löwdin's method, and our own script averages over energy, so counts and shares are approximate.", "A shell's centre is the mean energy of the middle 80% of its filled states, over all its element's atoms, and its marks are the means around their 10% and 90% points. Its count includes its share of the bonds, so a formally empty shell has one too.", "Energies are from the Fermi level, and states are counted down to −12 eV. A shell may have gaps between its marks, so its centre is a mean and needn't be a level. Weight in a distant band can pull a mark far out, and the centre too.", "Densities of states are of both spins, and are converged to about 5%, except beside narrow peaks and in dips. Those at the Fermi level are averaged over about 0.1 eV, so beside a steep edge they take in its tail.", "The remaining notes are on the crystal's structure and ground state.", "r²SCAN puts the magnetic metals Cr, Fe and Co too low in energy beside many of their compounds, so one that has been made can seem unstable, most of all where that element is among its competing phases.", "A non-collinear magnetic order, of which none was calculated, may be lower.", "r²SCAN can give a metal moments that are too large, or that the real one lacks, and can choose the wrong order."], "caution": "Some of these results are doubtful; see the notes after them.", "values": {"filled_shells": {"Fe 3d": {"electrons_per_atom": 6.7, "centre_eV": -2.49, "lower_mark_eV": -4.2, "upper_mark_eV": -0.7}}, "states_at_the_fermi_level_per_eV_per_atom": 0.2, "mean_states_per_eV_per_atom_in_ranges_from_the_fermi_level": {"−1.5 to 0 eV": 0.22, "−0.3 to 0 eV": 0.19, "0 to 0.3 eV": 0.17, "0 to 1.5 eV": 0.2}, "shares_at_the_fermi_level_percent": {"Fe 3d": 38, "the rest": 62}, "states_at_the_fermi_level_per_eV_per_atom_of_its_element": {"Fe 3d": 0.98}}, "structure": {"cell": {"a": 7.181, "c": 4.101}, "sites": [["Fe", "2a", 0, 0, 0], ["Be", "8f", 0.25, 0.25, 0.25], ["Be", "8i", 0.3457, 0, 0], ["Be", "8j", 0.2877, 0.5, 0]], "relaxed_in": "r²SCAN", "starting_structure": "a calculated one from the Materials Project"}, "ground_state": {"method": "r²SCAN", "program": "our DFT code", "energy_above_hull_meV_per_atom": 45, "magnetic_order": "antiferromagnetic"}, "notes_on_the_results": {"notes": ["Within 1.5 eV of the Fermi level the density of states, per eV and atom and averaged over about 0.1 eV, is highest (0.30) at −1.10 eV. Within 1.5 eV of the Fermi level it is lowest (0.13) at −0.45 eV.", "The rest of the states lies in shells that aren't named, such as most elements' outer s, or in no orbital, as between the atoms. At the Fermi level it is so large that the named shells are a poor description. Most metals' empty p shells aren't projected on, so their neighbours' counts and shares take in part of that weight."]}, "run_times": {"this_property": ["Our DFT code, r²SCAN single point with density of states (52 atoms, 6×6×6 k-mesh, 11×11×11 k-mesh for the density of states, spin-polarised): 72 s on 16 vCPUs (AMD EPYC)."]}}